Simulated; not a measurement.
{"material": "GaSe-type GaInSe₂ (Se–In–Ga–Se from the bottom) on ZrSe₂, antiparallel", "series": ["One layer on ZrSe₂, antiparallel, on a common lattice: the upper layer changes", "GaSe-type GaInSe₂ (Se–In–Ga–Se from the bottom) on one layer, antiparallel, on a common lattice: the lower layer changes"], "method": "Plane-wave PAW DFT in VASP, with static nuclei and a dipole correction, for a free-standing stack. It's relaxed in r²SCAN+rVV10 at 480 eV and 12×12 k-points, and again in each of rev-vdW-DF2, optB86b-vdW and LDA, on that method's own lattice. The layers are strained to one lattice, at which their tensions cancel, so there is no moiré. HSE06-D3(BJ) gives single points on the r²SCAN+rVV10 structures, at 350 eV and 9×9 k-points. Levels are generalised Kohn–Sham ones, on the mesh and the lines of symmetry, or for HSE06 on its mesh and at the main method's edges and valleys. Spin–orbit coupling is left out unless it's named, and starts with spin were tried in r²SCAN+rVV10. Each layer's type of structure is assumed, and it may never have been made in that form. The whole upper layer is shifted along the cell's long diagonal, and at each shift only its mean place in the plane is held. Each stacking keeps its symmetry, which in the hollows is threefold. Barriers and stresses are read from a Fourier series through those energies and slopes. Real bilayers switch by moving their walls, so the barrier gives no coercive field. The FFT grids are set by hand, so that compared runs share them, and VASP warns wherever one is under its accurate size.", "definitions": "In the eclipsed stacking the facing anions lie over each other, and the hollow ones are a third and two thirds of the cell's long diagonal from it. A stacking's letters are its planes' sites from the bottom, with capitals for the anions and a space between layers. Two layers are parallel if the sites run the same way from the first plane of each to its second. The binding energy is against the layers alone on the same lattice, per area of one interface, and a spacing is between the facing planes of atoms. The potential's step is the electrostatic potential in the vacuum above less that below, and so is positive where the dipole points up. An electron's vacuum level is that much higher below than above. The polarisation is the dipole per area, which is ε₀ times the step. The moved electrons are those that cross the middle of a gap as the layers are put together.", "known_errors": ["Against measurements, r²SCAN+rVV10's mean absolute error, as a share of their mean, is 16% for the steps of BN's and four dichalcogenides' parallel stacks of 2 to 6 layers (chiefly Wang et al., arXiv:2108.07659, and Cao et al., arXiv:2407.20303; 14 values, mostly too low; 18% in changes between like cases, with 13 of 16 the right way; mark met); 2.8% for a BN bilayer's steps up to 1.7 GPa (arXiv:2609.30491; 5 values, mostly too high; 13% in changes between like cases, with 10 of 10 the right way; mark met); 6% for the splittings at K between the layers of WSe₂ (2 values; 36% in changes between like cases, with 1 of 1 the right way; mark met); 7% for bilayers' shear modes (10 values, mostly too low; 29% in changes between like cases, with 4 of 4 the right way; mark met); 6% for their breathing modes (7 values, mostly too low; 48% in changes between like cases, with 5 of 5 the right way; mark met); 51% for a shear wall's width in WS₂ (Weston et al., arXiv:1911.12664, who don't define it; 1 value, too high; mark missed); 0.3% for hexagonal layers' lattice constants, against their bulk crystals' (11 values, mostly too high; 2.2% in changes between like cases, with 53 of 53 the right way; mark met); 1.6% for the distances between layers' middles, against their bulk crystals' (13 values, mostly too high; 3.4% in changes between like cases, with 67 of 67 the right way; mark met). The marks are our own, and were set beforehand.", "Barriers and binding energies weren't checked against measurements. In an early sample of these bilayers, the bridge's energy differs from the RPA's by 6% (40 cases, and 30% at worst) in r²SCAN+rVV10, and by 77% (40 cases, mostly above, and 124% at worst) in HSE06-D3(BJ). Neither the RPA nor HSE06-D3(BJ) has its own spacings, on which that energy depends steeply.", "The LDA has no long-range dispersion. Its binding energies in an early sample of bilayers differ from r²SCAN+rVV10's by 34% (144 cases, mostly below, and 50% at worst).", "In an early sample, Quantum ESPRESSO differs from VASP by 7% (47 cases, mostly below, and at worst −9.9 against +1.9 mV) in the step, and 11% (56 cases, mostly below, and 18% at worst) in the bridge's energy. Each such percentage is the sum of the differences' sizes over the sum of the values'. A later case can differ by more than the sample's worst.", "A Janus layer's own step differs between the codes through Quantum ESPRESSO's potentials, which were made for PBE. In one MoSSe layer its step is 11% under VASP's with PseudoDojo's and 5% over with SG15's, while harder potentials move VASP's by under 2%.", "Band edges and gaps weren't checked against measurements. These methods' gaps, HSE06's included, are usually under a free layer's quasiparticle gap."], "layers_from_the_bottom": [{"layer": "ZrSe₂", "structure": "octahedral (T)", "r²SCAN+rVV10": {"own_lattice_constant_A": 3.791, "strain_percent": 1.07, "size_of_its_own_step_V": 0.0}}, {"layer": "GaSe-type GaInSe₂ (Se–In–Ga–Se from the bottom)", "structure": "of GaSe's type", "r²SCAN+rVV10": {"own_lattice_constant_A": 3.873, "strain_percent": -1.04, "size_of_its_own_step_V": 0.293}}], "symmetry": "The two hollow stackings aren't related by symmetry, so they can differ in energy, and their dipoles needn't be opposite.", "lattice_constant_A": {"r²SCAN+rVV10": 3.832, "rev-vdW-DF2": 3.834, "optB86b-vdW": 3.826, "LDA": 3.766}, "binding_energy_in_the_lower_hollow_meV_per_A2": {"r²SCAN+rVV10": 16.27, "LDA": 12.01}, "stackings": {"first hollow": {"sites": "AbC AccA", "spacing_A": {"r²SCAN+rVV10": 3.142, "rev-vdW-DF2": 3.049, "optB86b-vdW": 3.051, "LDA": 2.896}, "potential's_step_mV": {"r²SCAN+rVV10": 325.1, "rev-vdW-DF2": 296.8, "optB86b-vdW": 308.6, "LDA": 347.1, "HSE06-D3(BJ)": 309.4}, "upward_force_left_on_the_upper_layer_eV_per_A_per_cell": {"HSE06-D3(BJ)": -0.115}, "electrons_moved_up_1e12_per_cm2": {"r²SCAN+rVV10": [-0.77]}, "shear_mode_of_rigid_layers_per_cm": {"r²SCAN+rVV10": 14.0, "optB86b-vdW": 14.2, "LDA": 15.2}, "breathing_mode_of_rigid_layers_per_cm": {"r²SCAN+rVV10": 28.0, "rev-vdW-DF2": 28.9, "optB86b-vdW": 28.8, "LDA": 31.8}, "gap_eV": {"r²SCAN+rVV10": 0.951, "rev-vdW-DF2": 0.595, "rev-vdW-DF2 with spin–orbit coupling": 0.439, "optB86b-vdW": 0.582, "LDA": 0.416, "HSE06": 1.322}, "valence_and_conduction_edges_against_the_vacuum_above_eV": {"r²SCAN+rVV10": [-5.772, -4.821], "rev-vdW-DF2": [-5.607, -5.013], "rev-vdW-DF2 with spin–orbit coupling": [-5.451, -5.011], "optB86b-vdW": [-5.547, -4.965], "LDA": [-5.469, -5.054], "HSE06": [-5.987, -4.665]}, "their_places": {"r²SCAN+rVV10": ["Γ, with 96% and 4% on the layers from the bottom", "M, with 99% and 1% on the layers from the bottom"], "rev-vdW-DF2 with spin–orbit coupling": ["Γ, with 94% and 6% on the layers from the bottom", "M, with 99% and 1% on the layers from the bottom"], "HSE06": ["Γ, with 97% and 3% on the layers from the bottom", "M, with 99% and 1% on the layers from the bottom"]}}, "second hollow": {"sites": "AbC BaaB", "energy_over_the_first_hollow_meV_per_cell": {"r²SCAN+rVV10": 14.63, "LDA": 25.14, "HSE06-D3(BJ)": 20.4}, "spacing_A": {"r²SCAN+rVV10": 3.219, "rev-vdW-DF2": 3.121, "optB86b-vdW": 3.125, "LDA": 2.997}, "potential's_step_mV": {"r²SCAN+rVV10": 263.3, "rev-vdW-DF2": 211.1, "optB86b-vdW": 223.7, "LDA": 234.0, "HSE06-D3(BJ)": 255.5}, "upward_force_left_on_the_upper_layer_eV_per_A_per_cell": {"HSE06-D3(BJ)": -0.112}, "electrons_moved_up_1e12_per_cm2": {"r²SCAN+rVV10": [0.8]}, "shear_mode_of_rigid_layers_per_cm": {"r²SCAN+rVV10": 10.8, "optB86b-vdW": 10.7, "LDA": 9.8}, "breathing_mode_of_rigid_layers_per_cm": {"r²SCAN+rVV10": 26.3, "rev-vdW-DF2": 27.2, "optB86b-vdW": 27.1, "LDA": 28.0}, "gap_eV": {"r²SCAN+rVV10": 0.944, "rev-vdW-DF2": 0.584, "rev-vdW-DF2 with spin–orbit coupling": 0.429, "optB86b-vdW": 0.572, "LDA": 0.403, "HSE06": 1.316}, "valence_and_conduction_edges_against_the_vacuum_above_eV": {"r²SCAN+rVV10": [-5.822, -4.879], "rev-vdW-DF2": [-5.677, -5.093], "rev-vdW-DF2 with spin–orbit coupling": [-5.52, -5.091], "optB86b-vdW": [-5.616, -5.044], "LDA": [-5.559, -5.157], "HSE06": [-6.031, -4.715]}, "their_places": {"r²SCAN+rVV10": ["Γ, with 96% and 4% on the layers from the bottom", "M, with 99% and 1% on the layers from the bottom"], "rev-vdW-DF2 with spin–orbit coupling": ["Γ, with 92% and 8% on the layers from the bottom", "M, with 99% and 1% on the layers from the bottom"], "HSE06": ["Γ, with 97% and 3% on the layers from the bottom", "M, with 99% and 1% on the layers from the bottom"]}}, "bridge": {"sites": "midway between the hollows", "energy_over_the_first_hollow_meV_per_cell": {"r²SCAN+rVV10": 20.61, "LDA": 25.39, "HSE06-D3(BJ)": 31.51}, "spacing_A": {"r²SCAN+rVV10": 3.273, "LDA": 3.04}, "potential's_step_mV": {"r²SCAN+rVV10": 313.6, "LDA": 327.4, "HSE06-D3(BJ)": 299.3}, "upward_force_left_on_the_upper_layer_eV_per_A_per_cell": {"HSE06-D3(BJ)": -0.11}}, "eclipsed": {"sites": "AbC CbbC", "energy_over_the_first_hollow_meV_per_cell": {"r²SCAN+rVV10": 75.89, "LDA": 71.42, "HSE06-D3(BJ)": 122.95}, "spacing_A": {"r²SCAN+rVV10": 3.745, "rev-vdW-DF2": 3.628, "optB86b-vdW": 3.627, "LDA": 3.518}, "potential's_step_mV": {"r²SCAN+rVV10": 375.2, "rev-vdW-DF2": 358.2, "optB86b-vdW": 367.1, "LDA": 435.7, "HSE06-D3(BJ)": 354.7}, "upward_force_left_on_the_upper_layer_eV_per_A_per_cell": {"HSE06-D3(BJ)": -0.097}}}, "sliding_between_the_hollows": {"change_in_the_step_from_the_first_to_the_second_mV": {"r²SCAN+rVV10": -61.8, "rev-vdW-DF2": -85.7, "optB86b-vdW": -84.9, "LDA": -113.1, "HSE06-D3(BJ)": -53.9}, "half_the_change_in_polarisation_pC_per_m": {"r²SCAN+rVV10": 0.274, "rev-vdW-DF2": 0.379, "optB86b-vdW": 0.376, "LDA": 0.501, "HSE06-D3(BJ)": 0.239}, "methods_agree_on_that_change's_sign": "yes", "methods_agree_on_the_lower_hollow": "yes", "barrier_from_the_lower_hollow_meV_per_cell": {"r²SCAN+rVV10": 21.59, "LDA": 28.57}, "barrier_from_the_lower_hollow_meV_per_A2": {"r²SCAN+rVV10": 1.698, "LDA": 2.326}, "barrier_from_the_higher_hollow_meV_per_cell": {"r²SCAN+rVV10": 6.96, "LDA": 3.43}, "largest_shear_stress_out_of_the_lower_hollow_MPa": {"r²SCAN+rVV10": 328.0, "LDA": 413.0}}, "r²SCAN+rVV10_along_the_long_diagonal": {"shift_from_the_eclipsed_stacking_A": [0.0, 1.106, 2.213, 2.766, 3.319, 3.872, 4.425, 5.531], "energy_meV_per_cell": [75.89, 47.55, 0.0, 9.98, 20.61, 19.61, 14.63, 50.21], "spacing_A": [3.745, 3.486, 3.142, 3.203, 3.273, 3.26, 3.219, 3.507], "potential's_step_mV": [375.2, 360.1, 325.1, 327.0, 313.6, 284.0, 263.3, 345.1]}, "r²SCAN+rVV10_structure_in_the_first_hollow": {"cell_A": [[3.3188, -1.9161, 0.0], [3.3188, 1.9161, 0.0], [0.0, 0.0, 26.0]], "fractional_positions": {"Se": "0.0000 0.0000 0.2811; 0.6667 0.6667 0.4004; 0.0000 0.0000 0.5213; 0.0000 0.0000 0.7182", "Zr": "0.3333 0.3333 0.3407", "In": "0.6667 0.6667 0.5741", "Ga": "0.6667 0.6667 0.6745"}}, "run_times": ["r²SCAN+rVV10 relaxation in VASP, 10 runs (3 to 4 atoms): 72 to 570 s each on 8 vCPUs (AMD EPYC).", "r²SCAN+rVV10 relaxation in VASP, 10 runs (4 to 7 atoms): 427 to 1,944 s each on 16 vCPUs (AMD EPYC, Intel Xeon).", "r²SCAN+rVV10 single point and bands in VASP, 2 runs (7 atoms): 234 to 243 s each on 32 vCPUs (AMD EPYC, Intel Xeon).", "r²SCAN+rVV10 single points in VASP, 2 runs (7 atoms): 733 to 1,057 s each on 16 vCPUs (AMD EPYC).", "rev-vdW-DF2 relaxation in VASP, 13 runs (3 to 7 atoms): 34 to 409 s each on 8 vCPUs (AMD EPYC, Intel Xeon).", "rev-vdW-DF2 relaxation in VASP, 5 runs (7 atoms): 374 to 1,581 s each on 16 vCPUs (AMD EPYC).", "rev-vdW-DF2 single point and bands in VASP, 2 runs (7 atoms): 148 to 158 s each on 16 vCPUs (AMD EPYC).", "rev-vdW-DF2 single point and bands with spin–orbit coupling in VASP, 2 runs (7 atoms): 667 to 920 s each on 32 vCPUs (AMD EPYC).", "rev-vdW-DF2 single points in VASP, 2 runs (7 atoms): 653 to 960 s each on 8 vCPUs (AMD EPYC).", "optB86b-vdW relaxation in VASP, 13 runs (3 to 7 atoms): 54 to 418 s each on 8 vCPUs (AMD EPYC, Intel Xeon).", "optB86b-vdW relaxation in VASP, 5 runs (7 atoms): 340 to 687 s each on 16 vCPUs (AMD EPYC, Intel Xeon).", "optB86b-vdW single point and bands in VASP, 2 runs (7 atoms): 136 to 167 s each on 16 vCPUs (AMD EPYC).", "optB86b-vdW single points in VASP, 2 runs (7 atoms): 828 to 885 s each on 8 vCPUs (AMD EPYC).", "LDA relaxation in VASP, 13 runs (3 to 7 atoms): 30 to 477 s each on 8 vCPUs (AMD EPYC, Intel Xeon).", "LDA relaxation in VASP, 5 runs (7 atoms): 447 to 747 s each on 16 vCPUs (AMD EPYC, Intel Xeon).", "LDA single point and bands in VASP, 2 runs (7 atoms): 143 to 228 s each on 16 vCPUs (AMD EPYC, Intel Xeon).", "LDA single points in VASP, 2 runs (7 atoms): 430 to 497 s each on 8 vCPUs (Intel Xeon).", "HSE06-D3(BJ) single point in VASP, 4 runs (7 atoms): 877 to 1,883 s each on 32 vCPUs (AMD EPYC, Intel Xeon).", "r²SCAN+rVV10 single points with spin in VASP, 2 runs (7 atoms): 453 to 626 s each on 16 vCPUs (AMD EPYC).", "r²SCAN+rVV10 single points of the layers, together and alone, in VASP, 2 runs (7 atoms): 370 to 372 s each on 16 vCPUs (AMD EPYC).", "r²SCAN+rVV10 relaxation in VASP (7 atoms): 898 s on 32 vCPUs (AMD EPYC)."]}